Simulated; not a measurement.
{"formula": "VPd6Bi", "space_group": "P4/mmm", "property": "Bader charges", "method": {"name": "r²SCAN, with Bader's analysis of the density", "program": "our DFT code", "known_error": "In our tests on over 100 crystals, our DFT code's and VASP's mean charges of an element differed by 0.01 e in the median, and by about 0.3 e at most, in perchlorates, where our DFT code's match a calculation with all the electrons."}, "notes": ["Sites are numbered by element in the order of the structure's list, and are given only where an element's atoms differ by 0.05 e or more.", "A Bader charge is not an oxidation state: in a salt it's usually smaller, and in an alloy it also counts how the atoms share the space.", "Our own script averages the atoms' charges, and gives any maximum of the density on a bond between two like atoms of a non-metal or metalloid to those atoms.", "Electrons between the atoms, as in an electride, count as an atom's unless the density has a maximum there.", "The values leave out spin–orbit coupling.", "The remaining notes are on the crystal's structure and ground state.", "r²SCAN can give a metal moments that are too large, or that the real one lacks, and can choose the wrong order."], "structure": {"cell": {"a": 3.994, "c": 7.984}, "sites": [["V", "1a", 0, 0, 0], ["Pd", "1c", 0.5, 0.5, 0], ["Pd", "1d", 0.5, 0.5, 0.5], ["Pd", "4i", 0, 0.5, 0.2326], ["Bi", "1b", 0, 0, 0.5]], "relaxed_in": "r²SCAN", "starting_structure": "a calculated one from the Alexandria database"}, "values": {"mean_charges_e": {"V": 1.27, "Pd": -0.32, "Bi": 0.65}, "charges_of_unlike_sites_e": {"Pd1": -0.34, "Pd2": -0.26, "Pd3": -0.33}, "mean_basin_volumes_Å3": {"V": 10.3, "Pd": 16.4, "Bi": 18.7}}, "ground_state": {"method": "r²SCAN", "program": "our DFT code", "energy_above_hull_meV_per_atom": 9, "magnetic_order": "antiferromagnetic"}, "run_times": {"this_property": ["Our DFT code, r²SCAN single point with Bader charges (16 atoms, 392 k-points, spin-polarised): 61 s on 16 vCPUs (AMD EPYC)."]}}